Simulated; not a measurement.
{"material": "amorphous Ta₅₂Hf₄₈ oxide", "nominal_atomic_percent": {"Hf": 14.72, "O": 69.33, "Ta": 15.95}, "how_its_cells_were_made": "The learned potential PET-MAD-S 1.6 cooled 6 melts of about 100 atoms (starting temperature 4300 to 4500 K) at 95 to 99 K/ps, with its pressure corrected to DFT's, to 45% of their starting temperature, and then to 300 K in a few ps. VASP, in r²SCAN+rVV10 without spin, then relaxed each glass's atoms and volume at 0 K. Springs kept the hot anions from pairing. So fast a quench leaves more disorder than a real glass has, and the composition may really crystallise or unmix.", "cell": "Number 6 of 6. One cell's values scatter about the glass's.", "atoms_in_the_cell": {"Hf": 15, "O": 70, "Ta": 16}, "structure": {"method": "A learned potential's quench, last relaxed in r²SCAN+rVV10 by our DFT code.", "cubic_cell_side_angstrom": 10.967, "positions_angstrom": {"Hf": [[3.55, 7.6, 3.0], [3.92, 10.15, 5.39], [3.92, 6.69, 10.74], [3.0, 1.54, 3.08], [9.52, 5.88, 3.97], [0.26, 1.42, 9.31], [10.54, 1.61, 1.54], [6.27, 9.76, 3.52], [0.83, 4.39, 5.8], [2.07, 10.07, 0.65], [0.94, 10.39, 4.08], [4.41, 4.24, 2.09], [0.51, 6.02, 8.89], [9.26, 4.4, 0.62], [5.95, 1.91, 4.75]], "O": [[0.39, 5.27, 4.18], [7.1, 0.79, 3.34], [5.48, 5.79, 1.08], [6.22, 10.58, 1.41], [0.33, 9.46, 5.77], [1.35, 1.68, 7.66], [7.8, 8.75, 2.16], [3.08, 8.28, 0.99], [5.64, 9.22, 7.77], [7.32, 0.63, 7.99], [5.07, 5.63, 9.27], [7.74, 3.83, 10.39], [0.46, 7.96, 8.82], [4.61, 5.76, 3.57], [0.15, 3.55, 1.43], [6.41, 4.0, 4.82], [10.52, 4.78, 7.5], [2.24, 10.23, 9.6], [3.59, 0.15, 7.26], [7.35, 0.95, 10.6], [4.64, 5.91, 6.29], [5.94, 10.83, 5.63], [7.12, 6.46, 6.41], [8.0, 3.96, 7.74], [5.95, 8.1, 0.0], [2.42, 0.68, 5.02], [2.41, 3.31, 5.42], [8.92, 4.63, 5.49], [9.74, 2.32, 10.44], [4.63, 0.24, 3.72], [8.24, 6.33, 0.63], [1.48, 2.97, 10.11], [3.32, 3.41, 8.04], [9.67, 6.97, 5.92], [4.84, 10.51, 9.87], [0.67, 9.57, 2.11], [2.52, 6.85, 4.72], [2.63, 9.32, 3.82], [0.67, 0.61, 0.21], [3.03, 8.79, 6.78], [10.9, 5.27, 10.68], [3.87, 3.85, 0.02], [9.85, 10.22, 3.86], [4.8, 2.14, 6.28], [9.88, 7.83, 3.49], [9.53, 1.98, 8.05], [4.9, 8.49, 4.75], [10.73, 2.68, 5.54], [5.99, 2.65, 9.01], [1.8, 5.82, 7.18], [7.88, 9.37, 9.56], [9.21, 6.75, 8.72], [8.92, 9.21, 7.21], [7.88, 1.8, 5.55], [3.18, 0.39, 1.5], [2.94, 5.77, 1.53], [8.71, 2.54, 1.78], [5.35, 8.24, 2.44], [9.97, 8.67, 0.17], [3.59, 7.85, 9.11], [7.69, 9.29, 5.06], [2.25, 5.69, 10.0], [4.48, 2.83, 3.59], [9.15, 0.04, 1.51], [5.95, 2.81, 1.54], [2.59, 3.24, 1.98], [7.22, 6.46, 3.49], [10.43, 10.54, 9.04], [0.88, 1.2, 3.03], [9.06, 4.85, 2.48]], "Ta": [[7.18, 1.47, 1.56], [6.85, 7.04, 1.55], [3.67, 9.65, 8.56], [9.67, 9.26, 1.98], [9.58, 8.83, 5.34], [9.08, 2.85, 6.36], [3.11, 6.92, 6.41], [7.08, 10.08, 7.03], [9.76, 8.87, 9.2], [1.7, 4.24, 0.43], [7.93, 2.33, 9.3], [8.64, 5.75, 7.23], [6.02, 5.75, 4.9], [6.4, 9.91, 10.61], [2.95, 2.03, 6.72], [4.63, 3.86, 9.28]]}}, "density": {"method": "The volume that VASP's r²SCAN+rVV10 gave after the learned potential's quench.", "known_error": "It was 4% from the measured density (root mean square) in 45 oxide glasses and dense films.", "g_per_cm3": 8.42}, "thermal_conductivity": {"method": "Calculated by the harmonic theory of Allen and Feldman, in r²SCAN+rVV10 without spin, by our plane-wave PAW DFT code. That relaxed the cell's atoms again at its volume, to 0.003 eV/Å, and found its force constants by perturbation theory, at 500 eV and Γ. They were interpolated to 4×4×4 wavevectors, with the long-ranged forces of the Born charges. A mode's diffusivity sums its couplings to the others by the heat flux, and we gave that sum's delta function a Gaussian's standard deviation of 1.1 meV, which is four spacings of the lower half of the modes. The modes have Bose–Einstein statistics, and the structure is frozen at every temperature. Anharmonicity, the long free paths of sound waves, any electrons' heat and a film's interfaces are left out.", "known_error": "It usually reads low, and it failed its check on films. For about 55 bulk oxide glasses at room temperature, it gave a median 0.8 of the measured value, and 0.65 to 1.1 for eight in ten. About a quarter of those were measured as diffusivities, which we multiplied by our own heat capacities. For 19 oxide and nitride films the median was 0.8 too, but that range was 0.5 to 1.6, and it predicted the changes between one laboratory's films no better than assuming none. In–Zn and In–Ga–Zn oxides read 0.45 to 0.75, and no oxide of Hf or Zr could be checked. Other temperatures are nearly unchecked, and the cold values can be much lower still, as Si₃N₄'s was at 100 K.", "cautions": ["Some of these results are doubtful; see the notes after them."], "at_300_k_w_per_m_k": 0.725, "along_x_y_and_z_at_300_k_w_per_m_k": [0.726, 0.703, 0.747], "by_temperature_w_per_m_k": {"100 K": 0.375, "150 K": 0.503, "200 K": 0.6, "250 K": 0.672, "300 K": 0.725, "400 K": 0.795, "500 K": 0.835, "600 K": 0.86}, "notes_on_the_results": {"cautions": ["In this cell, some interpolated modes away from Γ are imaginary, and are left out."]}}, "dielectric_response": {"method": "Perturbation theory in r²SCAN+rVV10 by our DFT code, on a shifted 2×2×2 mesh, with the ions' part from the harmonic modes at Γ. One soft mode can dominate that part in a cell.", "known_error": "These weren't themselves checked against measurements. In 356 oxide cells both constants were a median 2% above those of a method in VASP, whose static constant erred by about 25% against measured oxides. That one was 1.6 to 1.8 times too high for five of nine films with much La or Zr, and only 0.4 to 0.6 of the four highest measured constants, those of Nb₂O₅, SrTa₂O₆, LaLuO₃ and a bismuth borate.", "electronic_dielectric_constant": 4.28, "static_dielectric_constant": 19.6, "mean_born_charges_e": {"Hf": 5.11, "O": -2.42, "Ta": 5.81}}, "run_times": ["r²SCAN+rVV10 relaxation, perturbation theory with a field and Allen–Feldman sums in our DFT code (101 atoms): 752 s on 16 vCPUs (AMD EPYC)."]}